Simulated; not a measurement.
{"formula": "C8H7NO4S", "space_group": "P-1", "property": "electric field gradients and quadrupole couplings", "method": {"name": "r²SCAN+rVV10", "program": "dft", "known_error": "In our tests on 74 crystals, 83 quadrupole couplings of various elements lay typically 10% from the measured ones, and within 25% four times in five, though small ones can be far off."}, "notes": ["The gradients are for atoms at rest. Vzz is the tensor's principal value of largest size. A coupling is the size of eQVzz/h, for the isotope's tabulated quadrupole moment Q (Stone, IAEA, INDC(NDS)-0833, 2021). A site's number counts its element's sites in the structure's order.", "Our tests had no ²H, and no ¹⁴N in a molecule. Where water or a CH₃, NH₃ or NH₄ group turns, a measured coupling is an average, and can be far smaller."], "caution": "Some of these results are doubtful; see the notes after them.", "structure": {"cell": {"a": 6.928, "b": 7.83, "c": 7.982, "alpha": 73.85, "beta": 85.46, "gamma": 81.56}, "sites": [["C", "2i", 0.0703, 0.2547, 0.1135], ["C", "2i", 0.1211, 0.0584, 0.2011], ["C", "2i", 0.2099, 0.6772, 0.4367], ["C", "2i", 0.2424, 0.4989, 0.5312], ["C", "2i", 0.2612, 0.8111, 0.5041], ["C", "2i", 0.3275, 0.4548, 0.6925], ["C", "2i", 0.3432, 0.7632, 0.6694], ["C", "2i", 0.378, 0.5862, 0.762], ["H", "2i", 0.0124, 1.0058, 0.7747], ["H", "2i", 0.0596, 0.5806, 0.0808], ["H", "2i", 0.1461, 0.7114, 0.3103], ["H", "2i", 0.2198, 0.998, 0.1129], ["H", "2i", 0.2056, 0.3944, 0.4793], ["H", "2i", 0.3807, 0.8659, 0.7234], ["H", "2i", 0.4433, 0.5499, 0.8874], ["O", "2i", 0.0262, 0.7146, 0.029], ["O", "2i", 0.1161, 0.3735, 0.17], ["O", "2i", 0.3047, 0.1553, 0.7377], ["O", "2i", 0.4608, 0.2332, 0.924], ["N", "2i", 0.3671, 0.2697, 0.7903], ["S", "2i", 0.2354, 0.0394, 0.4017]], "relaxed_in": "r²SCAN+rVV10", "starting_structure": "a measured one from the Crystallography Open Database"}, "values": {"sites": {"C1": {"Vzz_1e21_V_per_m2": 3.91, "asymmetry": 0.73}, "C2": {"Vzz_1e21_V_per_m2": 2.2, "asymmetry": 0.55}, "C3": {"Vzz_1e21_V_per_m2": 2.25, "asymmetry": 0.32}, "C4": {"Vzz_1e21_V_per_m2": 3.46, "asymmetry": 0.23}, "C5": {"Vzz_1e21_V_per_m2": -2.75, "asymmetry": 0.83}, "C6": {"Vzz_1e21_V_per_m2": -2.74, "asymmetry": 0.91}, "C7": {"Vzz_1e21_V_per_m2": 2.7, "asymmetry": 0.39}, "C8": {"Vzz_1e21_V_per_m2": 3.23, "asymmetry": 0.24}, "H1": {"Vzz_1e21_V_per_m2": 2.62, "asymmetry": 0.04, "isotope": "2H", "quadrupole_coupling_size_MHz": 0.181, "highest_NQR_line_MHz": 0.137}, "H2": {"Vzz_1e21_V_per_m2": 2.25, "asymmetry": 0.17, "isotope": "2H", "quadrupole_coupling_size_MHz": 0.155, "highest_NQR_line_MHz": 0.123}, "H3": {"Vzz_1e21_V_per_m2": 2.87, "asymmetry": 0.09, "isotope": "2H", "quadrupole_coupling_size_MHz": 0.198, "highest_NQR_line_MHz": 0.153}, "H4": {"Vzz_1e21_V_per_m2": 2.6, "asymmetry": 0.05, "isotope": "2H", "quadrupole_coupling_size_MHz": 0.18, "highest_NQR_line_MHz": 0.137}, "H5": {"Vzz_1e21_V_per_m2": 2.81, "asymmetry": 0.04, "isotope": "2H", "quadrupole_coupling_size_MHz": 0.194, "highest_NQR_line_MHz": 0.147}, "H6": {"Vzz_1e21_V_per_m2": 2.75, "asymmetry": 0.08, "isotope": "2H", "quadrupole_coupling_size_MHz": 0.19, "highest_NQR_line_MHz": 0.146}, "H7": {"Vzz_1e21_V_per_m2": 2.98, "asymmetry": 0.03, "isotope": "2H", "quadrupole_coupling_size_MHz": 0.206, "highest_NQR_line_MHz": 0.156}, "O1": {"Vzz_1e21_V_per_m2": 12.5, "asymmetry": 0.19, "isotope": "17O", "quadrupole_coupling_size_MHz": 7.76, "highest_NQR_line_MHz": 2.31}, "O2": {"Vzz_1e21_V_per_m2": -13.0, "asymmetry": 0.34, "isotope": "17O", "quadrupole_coupling_size_MHz": 8.06, "highest_NQR_line_MHz": 2.37}, "O3": {"Vzz_1e21_V_per_m2": -21.8, "asymmetry": 0.74, "isotope": "17O", "quadrupole_coupling_size_MHz": 13.5, "highest_NQR_line_MHz": 3.73}, "O4": {"Vzz_1e21_V_per_m2": -22.1, "asymmetry": 0.72, "isotope": "17O", "quadrupole_coupling_size_MHz": 13.7, "highest_NQR_line_MHz": 3.79}, "N": {"Vzz_1e21_V_per_m2": -2.38, "asymmetry": 0.25, "Vzz_axis": "at 61° to its shortest bond (to O)", "isotope": "14N", "quadrupole_coupling_size_MHz": 1.18, "highest_NQR_line_MHz": 0.956}, "S": {"Vzz_1e21_V_per_m2": -22.1, "asymmetry": 0.86, "isotope": "33S", "quadrupole_coupling_size_MHz": 37.1, "highest_NQR_line_MHz": 20.7}}}, "ground_state": {"method": "r²SCAN+rVV10", "program": "dft", "energy_above_hull_meV_per_atom": 351, "magnetic_order": "none"}, "notes_on_the_results": {"notes": ["By Löwdin's projections, N's p orbital along the axis of Vzz holds 1.13 electrons, and the two across it 1.06 each on average. These counts move charge from anions to cations, so they compare only between sites with like neighbours, and to about 0.03 electron. In our tests an imbalance of under 0.2 electron followed the gradient poorly.", "Where the asymmetry is near 1, Vzz's sign and axis say little.", "The remaining notes are on the crystal's structure and ground state.", "In our tests on crystals of molecules, so narrow a gap in r²SCAN+rVV10 was typically 25 to 40% narrower than HSE06's, which may itself be too narrow."]}, "run_times": {"this_property": ["r²SCAN+rVV10 single point with electric field gradients (42 atoms, 96 k-points): 15 s on 16 vCPUs (AMD EPYC).", "r²SCAN+rVV10 single point (42 atoms, 96 k-points): 25 s on 16 vCPUs (AMD EPYC).", "Together these used 11 vCPU-minutes."]}}